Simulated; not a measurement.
{"formula": "AgMgF3", "space_group": "R-3c", "property": "dielectric response", "method": {"name": "r²SCAN perturbation theory, at 0 K", "program": "dft", "known_error": "In our tests against measurements, in r²SCAN, electronic permittivities under 5, in transition metals' compounds, were typically 10% off (4 crystals), and static ones under 20 were 4% off (85, mostly measured at room temperature)."}, "notes": ["The indices and the reflectance, at normal incidence, hold well below the gap and above the vibrations, and the polarisability is by Clausius and Mossotti's relation. A single permittivity is a mean over directions, and the single index and the reflectance follow from the mean electronic permittivity. The principal indices are listed lowest first, and the birefringence is their spread.", "Tensors have x along a and y in the plane of a and b, and a Born tensor is that of the atom at its site's listed position, with a row for each direction of the field.", "The listed frequencies are harmonic, at Γ and transverse, with each degenerate set given once, and a negative one is imaginary. Stability away from Γ wasn't calculated.", "The remaining notes are on the crystal's structure and ground state.", "r²SCAN puts Cu's and Ag's filled d levels too high, so such a compound's gap is typically 1 to 2 eV too narrow, and can close."], "caution": "Some of these results are doubtful; see the notes after them.", "values": {"static_permittivity": 9.23, "electronic_permittivity": 2.58, "ionic_permittivity": 6.65, "refractive_index": 1.61, "principal_refractive_indices": [1.606, 1.606, 1.607], "birefringence": 0.001, "reflectance_below_the_gap": 0.054, "electronic_polarisability_Å3_per_formula_unit": 4.9, "static_permittivity_tensor": [[7.48, 0, 0], [0, 7.48, 0], [0, 0, 12.7]], "electronic_permittivity_tensor": [[2.58, 0, 0], [0, 2.58, 0], [0, 0, 2.58]], "born_charges_e": [{"site": "Ag", "mean": 1.41, "tensor": [[1.44, 0, 0], [0, 1.44, 0], [0, 0, 1.35]]}, {"site": "Mg", "mean": 2.07, "tensor": [[2.08, 0.06, 0], [-0.06, 2.08, 0], [0, 0, 2.07]]}, {"site": "F", "mean": -1.16, "tensor": [[-1.19, 0, 0], [0, -1.16, -0.03], [0, -0.02, -1.14]]}], "infrared_active_frequencies_cm-1": [82, 121, 171, 254, 282, 390, 485, 496], "permittivity_that_each_adds": [2.48, 1.38, 0.07, 0.71, 1.42, 0.06, 0.2, 0.35], "other_optical_frequencies_cm-1": [-28, 64, 96, 163, 242, 258, 292, 369, 384, 502], "highest_polar_longitudinal_frequency_cm-1": 567}, "structure": {"cell": {"a": 5.527, "c": 13.507}, "sites": [["Ag", "6a", 0, 0, 0.25], ["Mg", "6b", 0, 0, 0], ["F", "18e", 0.4398, 0, 0.25]], "relaxed_in": "r²SCAN", "starting_structure": "a calculated one from the Materials Project"}, "ground_state": {"method": "r²SCAN", "program": "dft", "energy_above_hull_meV_per_atom": 0, "magnetic_order": "none"}, "notes_on_the_results": {"notes": ["Of the 6.65 that the ions add to the mean permittivity, 2.48 comes from the vibration at 82 cm⁻¹ (kinetic energy 46% F, 43% Ag and 12% Mg), 1.42 from that at 282 cm⁻¹ (63% F and 36% Mg) and 1.38 from that at 121 cm⁻¹ (56% F, 32% Ag and 12% Mg).", "The lowest optical vibration's kinetic energy is 93% F, and the highest one's 100% F.", "The lowest frequency is too near zero to tell whether the crystal would distort, since for such a vibration a real one under 29 cm⁻¹ can't be told from an imaginary one.", "The structure's symmetry forbids piezoelectricity.", "The remaining notes are on the crystal's structure and ground state.", "Learned potentials relaxed some other structures of this formula and put them higher, and DFT didn't calculate them, so one may still be lower."]}, "run_times": {"this_property": ["r²SCAN DFPT Γ-point phonons, permittivity and Born charges with their ground state (10 atoms, 4×4×4 k-mesh, further k-points of its own for the field's response): 16 s on 16 vCPUs (AMD EPYC)."]}}